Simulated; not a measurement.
{"formula": "InF3", "space_group": "Pm-3m", "property": "Seebeck coefficient against doping and temperature", "of": {"carriers": "holes"}, "method": {"name": "Boltzmann equation at a constant relaxation time, on r²SCAN's bands with spin–orbit coupling", "program": "The DFT code and BoltzTraP2 26.3.1", "known_error": "In our only tests with gaps over 1 eV in r²SCAN, on three oxides and TiCoSb, whose gaps reach 2.2 eV, it fell short of all 14 measured coefficients, typically by a third."}, "notes": ["BoltzTraP2 interpolated the bands from 120 k-points that symmetry leaves distinct, and misses further points near the edges by about 1 meV.", "Each mass is that of one parabolic band with as many holes and the same conductivity or Seebeck coefficient.", "While one sign of carrier conducts, the coefficient depends on how the relaxation time changes with energy, and not on its length. The second set of values has scattering in proportion to the density of states, which in doped crystals missed measurements by more, nearly always falling short, and sometimes had the wrong sign.", "Doping only moves the Fermi level in the static crystal's bands, which is crude at 10²¹ per cm³. Phonon drag and polarons are left out, and whether the crystal can be so doped or so heated isn't calculated.", "The remaining notes are on the crystal's structure and ground state.", "The gap of a halide in r²SCAN is typically 25 to 35% too narrow, by our tests."], "caution": "Some of these results are doubtful; see the notes after them.", "values": {"net_doping_per_cm3": [1e+18, 1e+19, 1e+20, 1e+21], "seebeck_coefficient_microvolt_per_K": {"300 K": [849, 650, 452, 254], "600 K": [906, 708, 509, 311], "900 K": [937, 738, 540, 341]}, "seebeck_coefficient_with_scattering_by_density_of_states_microvolt_per_K": {"300 K": [807, 609, 413, 229], "600 K": [889, 691, 493, 296], "900 K": [921, 723, 525, 326]}, "conductivity_over_relaxation_time_1e18_per_ohm_m_s": {"300 K": [0.0083, 0.083, 0.83, 8.3], "600 K": [0.0077, 0.077, 0.77, 7.7], "900 K": [0.007, 0.07, 0.7, 7.0]}, "fermi_level_below_the_valence_band_top_eV": {"300 K": [-0.18, -0.13, -0.07, 0.0], "600 K": [-0.43, -0.31, -0.19, -0.06], "900 K": [-0.68, -0.5, -0.33, -0.14]}, "conductivity_mass_in_electron_masses": {"300 K": [3.4, 3.4, 3.4, 3.4], "600 K": [3.7, 3.7, 3.7, 3.7], "900 K": [4.0, 4.0, 4.0, 4.0]}, "seebeck_mass_in_electron_masses": {"300 K": [16, 16, 16, 15], "600 K": [12, 12, 12, 12], "900 K": [10, 10, 10, 10]}, "highest_power_factor_over_relaxation_time_1e10_W_per_m_K2_s": {"300 K": 54, "600 K": 74, "900 K": 81}, "doping_at_that_power_factor_per_cm3": {"300 K": 1e+21, "600 K": 1e+21, "900 K": 1e+21}, "seebeck_coefficient_at_that_power_factor_microvolt_per_K": {"300 K": 254, "600 K": 311, "900 K": 341}, "gap_of_these_bands_eV": 4.9}, "structure": {"cell": {"a": 4.136}, "sites": [["In", "1a", 0, 0, 0], ["F", "3d", 0.5, 0, 0]], "relaxed_in": "r²SCAN", "starting_structure": "a calculated one from the Open Quantum Materials Database"}, "ground_state": {"method": "r²SCAN", "program": "dft", "energy_above_hull_meV_per_atom": 18, "magnetic_order": "none"}, "notes_on_the_results": {"notes": ["The bands have a gap of 4.90 eV, against a gap of 4.92 eV without spin–orbit coupling.", "Within 0.3 eV of their top, the valence bands have maxima at R (one valley, shared by 2 bands) and at R (one valley, shared by 3 bands, 0.03 eV lower). Valleys with a barrier of under 15 meV between them count as one.", "The highest power factor is sought among the dopings of 10¹⁷ to 10²¹ per cm³ that give the coefficient the carriers' own sign, and leave the Fermi level within 0.5 eV of the gap. At 300, 600 and 900 K it is still rising at one of those limits.", "The remaining notes are on the crystal's structure and ground state.", "The crystal's relaxation began in space group R-3m with 4 atoms in the primitive cell, and ended within 0.03 Å of the higher symmetry of space group Pm-3m.", "The crystal lies 18 meV per atom above another structure of this formula, a measured one (COD 1535574) in space group R-3c."]}, "run_times": {"this_property": ["r²SCAN+SOC single point with band energies, 3 runs (4 atoms, 128 k-points): from 7 s (bands at 22 k-points) to 17 s (bands at 103 k-points) on 4 vCPUs (Intel Xeon), summing to 34 s.", "BoltzTraP2, band interpolation and Boltzmann transport (4 atoms, 8 bands, 120 irreducible k-points): 8 s on 4 vCPUs (Intel Xeon).", "BoltzTraP2, band interpolation and search for valleys (4 atoms, 8 bands, 120 irreducible k-points): 3 s on 4 vCPUs (Intel Xeon).", "Together these used 3.0 vCPU-minutes."]}}